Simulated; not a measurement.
{"formula": "La4Cu2Sn5", "space_group": "C2/m", "property": "electric field gradients and quadrupole couplings", "method": {"name": "r²SCAN", "program": "dft", "known_error": "In our tests on 74 crystals, 83 quadrupole couplings of various elements lay typically 10% from the measured ones, and within 25% four times in five, though small ones can be far off."}, "notes": ["The gradients are for atoms at rest. Vzz is the tensor's principal value of largest size. A coupling is the size of eQVzz/h, for the isotope's tabulated quadrupole moment Q (Stone, IAEA, INDC(NDS)-0833, 2021). A site's number counts its element's sites in the structure's order.", "Spin–orbit coupling is left out, which can move the gradients at and beside Sn. In our tests it moved some heavy elements' by next to nothing, and Bi's in Bi₂Se₃ by over half."], "structure": {"cell": {"a": 14.793, "b": 4.674, "c": 11.231, "beta": 130.16}, "sites": [["La", "4i", 0.065, 0, 0.7247], ["La", "4i", 0.3329, 0, 0.7143], ["Cu", "4i", 0.2351, 0, 0.1399], ["Sn", "2a", 0, 0, 0], ["Sn", "4i", 0.3541, 0, 0.0224], ["Sn", "4i", 0.3762, 0, 0.4478]], "relaxed_in": "r²SCAN", "starting_structure": "a guess, made by putting other elements into another crystal's structure, and relaxing or resizing it with learned potentials"}, "values": {"sites": {"La1": {"Vzz_1e21_V_per_m2": 6.22, "asymmetry": 0.28, "isotope": "139La", "quadrupole_coupling_size_MHz": 31.0, "highest_NQR_line_MHz": 6.58}, "La2": {"Vzz_1e21_V_per_m2": -3.6, "asymmetry": 0.67, "isotope": "139La", "quadrupole_coupling_size_MHz": 17.9, "highest_NQR_line_MHz": 3.67}, "Cu": {"Vzz_1e21_V_per_m2": 1.53, "asymmetry": 0.22, "Vzz_axis": "at 80° to its shortest bond (to Sn)", "isotope": "63Cu", "quadrupole_coupling_size_MHz": 8.16, "highest_NQR_line_MHz": 4.11}, "Sn1": {"Vzz_1e21_V_per_m2": -22.3, "asymmetry": 0.22}, "Sn2": {"Vzz_1e21_V_per_m2": -21.2, "asymmetry": 0.22}, "Sn3": {"Vzz_1e21_V_per_m2": 16.1, "asymmetry": 0.29}}}, "ground_state": {"method": "r²SCAN", "program": "dft", "energy_above_hull_meV_per_atom": 5, "magnetic_order": "none"}, "notes_on_the_results": {"notes": ["By Löwdin's projections, Cu's d orbitals hold 9.73 electrons, and dxy + dx²−y² − (dxz + dyz)/2 − dz² is −0.01, with z along the axis of Vzz. These counts move charge from anions to cations, so they compare only between sites with like neighbours, and to about 0.03 electron. A positive imbalance makes Vzz more positive, but uneven p orbitals, which aren't counted, often outweigh it.", "At La1, La2, Sn1, Sn2 and Sn3, a coarser mesh of k-points may change the gradient by up to a quarter, or by 0.04 × 10²¹ V/m² where it is small."]}, "run_times": {"this_property": ["r²SCAN single point with electric field gradients, 2 runs (11 atoms): 19 s (375 k-points) and 33 s (756 k-points) on 16 vCPUs (AMD EPYC).", "r²SCAN single point (11 atoms, 375 k-points): 26 s on 16 vCPUs (AMD EPYC).", "Together these used 21 vCPU-minutes."]}}